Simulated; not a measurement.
{"formula": "Y5ScN6", "space_group": "C2/m", "property": "electronic permittivity and Born charges", "method": {"name": "HSE06 perturbation theory, with the ions held, on the structure from r²SCAN", "program": "dft", "known_error": "In our tests of HSE06 on 19 crystals without moments, the electronic permittivity was typically 2% from the measured one, and at worst 35% too low."}, "notes": ["Those differ slightly, which adds to the error of any difference between the runs, and can by itself fail a check.", "The indices and the reflectance, at normal incidence, hold well below the gap and above the vibrations, and the polarisability is by Clausius and Mossotti's relation. A single permittivity is a mean over directions, and the single index and the reflectance follow from the mean electronic permittivity. The principal indices are listed lowest first, and the birefringence is their spread.", "Tensors have x along a and y in the plane of a and b, and a Born tensor is that of the atom at its site's listed position, with a row for each direction of the field. An element's sites are numbered in the structure's order.", "The structure's stability wasn't tested in HSE06."], "caution": "Some of these results are doubtful; see the notes after them.", "structure": {"cell": {"a": 5.923, "b": 10.26, "c": 5.92, "beta": 109.47}, "sites": [["Y", "2a", 0, 0, 0], ["Y", "4g", 0, 0.335, 0], ["Y", "4h", 0, 0.1669, 0.5], ["Sc", "2d", 0, 0.5, 0.5], ["N", "4i", 0.2568, 0, 0.7452], ["N", "8j", 0.2443, 0.3375, 0.7455]], "relaxed_in": "r²SCAN", "starting_structure": "a calculated one from the Alexandria database"}, "values": {"electronic_permittivity": 8.11, "refractive_index": 2.85, "principal_refractive_indices": [2.844, 2.847, 2.85], "birefringence": 0.006, "reflectance_below_the_gap": 0.231, "electronic_polarisability_Å3_per_formula_unit": 28.5, "electronic_permittivity_tensor": [[8.1, 0, 0.01], [0, 8.1, 0], [0.01, 0, 8.11]], "born_charges_e": [{"site": "Y1", "mean": 4.14, "tensor": [[4.25, 0, 0.1], [0, 3.96, 0], [0.06, 0, 4.21]]}, {"site": "Y2", "mean": 4.13, "tensor": [[4.03, 0, -0.05], [0, 4.16, 0], [-0.02, 0, 4.21]]}, {"site": "Y3", "mean": 4.14, "tensor": [[4.21, 0, 0], [0, 4.21, 0], [-0.01, 0, 4.01]]}, {"site": "Sc", "mean": 3.84, "tensor": [[3.8, 0, 0.01], [0, 3.81, 0], [0.04, 0, 3.92]]}, {"site": "N1", "mean": -4.06, "tensor": [[-4.09, 0, 0.07], [0, -4.04, 0], [0.07, 0, -4.05]]}, {"site": "N2", "mean": -4.11, "tensor": [[-4.09, 0.02, -0.04], [0.04, -4.11, 0.06], [-0.04, 0.06, -4.12]]}]}, "ground_state": {"method": "r²SCAN", "program": "dft", "energy_above_hull_meV_per_atom": 35, "magnetic_order": "none"}, "notes_on_the_results": {"notes": ["Where the gap without exact exchange is narrow or closed, as it is here, HSE06's electronic permittivity can be far off.", "The remaining notes are on the crystal's structure and ground state.", "At its size, the gap in r²SCAN is typically 20 to 40% too narrow, by our tests, and can be under half the real one."]}, "run_times": {"this_property": ["HSE06 single point (12 atoms, 60 k-points): 20 s on 16 vCPUs (AMD EPYC).", "HSE06 DFPT permittivity and Born charges with their ground state (12 atoms, 60 k-points): 29 min on 16 vCPUs (AMD EPYC).", "HSE06 DFPT permittivity and Born charges with their ground state (12 atoms, 192 k-points, 960-point k-mesh for the field's response in a reduced basis, 2,800-point k-mesh for the sum of the electric susceptibility, 2×2×2 k-mesh for the exact exchange in that response): 34 min on 32 vCPUs (AMD EPYC).", "r²SCAN DFPT permittivity and Born charges with their ground state (12 atoms, 60 k-points): 58 s on 16 vCPUs (AMD EPYC).", "r²SCAN DFPT permittivity and Born charges with their ground state (12 atoms, 135 k-points, 525-point k-mesh for the density and further k-points of its own for the field's response): 82 s on 16 vCPUs (AMD EPYC).", "Together these used 27 vCPU-hours."]}}